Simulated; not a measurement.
{"formula": "Sr2Ga3Ge4", "space_group": "Cmce", "property": "relaxed structure and formation energy", "method": {"name": "r²SCAN", "program": "dft", "known_error": "On alloys and other crystals with few anions or none in our tests, it missed measured formation enthalpies by 0.05 eV per atom and volumes by 1.5% on average. Its competing phases and elements may have used any of our builds. Put on one zero, their energies agreed within 0.13 meV per atom in nine of ten, but about one magnetic run in fifty ended in another state."}, "notes": ["A learned potential took the relaxation's first steps, and DFT finished it. No distortion of lower symmetry was looked for, except any that an order of spins or orbitals brings, so the crystal may be unstable against one.", "The hull is built from a list of measured and predicted phases of these elements, in the same method. Most of those were relaxed by a learned potential and then loosely by DFT, which in a few left the potential's cell as it was.", "The states at the Fermi level are averaged over about 0.1 eV.", "A label such as Ga1 counts that element's sites, in the structure's order.", "The formation energy is relative to fcc Sr (ferromagnetic in r²SCAN, unlike the real metal; the moments lower that metal by about 8 meV per Sr atom), α-Ga and diamond Ge.", "Our list of phases has no other structure of this formula, so none was compared."], "values": {"formation_energy_eV_per_atom": -0.321, "energy_above_hull_meV_per_atom": 136, "cohesive_energy_eV_per_atom": 3.39, "band_gap_eV": 0.0, "states_at_fermi_level_per_eV_per_atom": 0.32, "unenhanced_sommerfeld_coefficient_mJ_per_K2_per_mol_of_atoms": 0.76, "density_g_per_cm3": 5.78, "volume_Å3_per_atom": 21.55, "magnetic_order": "none", "dimensions_of_bonding": 3, "is_polar": false, "nearest_neighbours_Å": {"Ga–Ge": 2.54, "Sr–Ge": 3.19}, "neighbours": {"Sr": "8 Ge at 3.19 to 3.32 Å, 7 Ga at 3.33 to 3.79 Å and 1 Sr at 3.77 Å", "Ga1": "6 Ge (4 at 2.68 and 2 at 2.97 Å) and 4 Sr at 3.61 Å", "Ga2": "5 Ge (1 at 2.54, 2 at 2.67 and 2 at 2.90 Å), 2 Ga at 3.08 Å and 4 Sr (2 at 3.33 and 2 at 3.52 Å)", "Ge1": "3 Ga (1 at 2.54 and 2 at 2.68 Å), 2 Ge at 3.08 Å and 4 Sr (2 at 3.24 and 2 at 3.31 Å)", "Ge2": "5 Ga (2 at 2.67, 2 at 2.90 and 1 at 2.97 Å) and 4 Sr (1 at 3.19, 1 at 3.27 and 2 at 3.32 Å)"}, "lowest_mixture_of_other_formulas": [{"formula": "Sr3Ga4Ge6", "space_group": "C2/m", "share_of_atoms": 0.843, "formation_energy_eV_per_atom": -0.468, "structure_is_by_analogy": true}, {"formula": "SrGa2Ge3", "space_group": "Cmc2_1", "share_of_atoms": 0.111, "formation_energy_eV_per_atom": -0.362, "structure_is_by_analogy": true}, {"formula": "SrGa4", "space_group": "I4/mmm", "share_of_atoms": 0.046, "formation_energy_eV_per_atom": -0.479, "structure_is_from": "the Materials Project"}], "energy_above_that_mixture_meV_per_atom": 136}, "structure": {"cell": {"a": 6.162, "b": 15.57, "c": 8.086}, "sites": [["Sr", "8f", 0, 0.1128, 0.415], ["Ga", "4a", 0, 0, 0], ["Ga", "8e", 0.25, 0.282, 0.25], ["Ge", "8e", 0.25, 0.4449, 0.25], ["Ge", "8f", 0, 0.189, 0.0483]], "relaxed_in": "r²SCAN", "before_relaxation": {"source": "a calculated one from the Alexandria database", "space_group": "Cmce", "cell": {"a": 6.133, "b": 15.792, "c": 8.21}, "sites": [["Sr", "8f", 0, 0.1133, 0.4152], ["Ga", "4a", 0, 0, 0], ["Ga", "8e", 0.25, 0.2804, 0.25], ["Ge", "8e", 0.25, 0.4441, 0.25], ["Ge", "8f", 0, 0.1862, 0.0439]]}}, "notes_on_the_results": {"notes": ["No lower state came from starting with parallel or opposed spins."]}, "run_times": {"relaxation_and_ground_state": ["The learned potential PET-MAD, first guess at the structure, which DFT may not use (18 atoms): 15 s on 4 vCPUs (AMD EPYC).", "r²SCAN single point, 2 runs (18 atoms): 25 s (96 k-points, light settings) and 27 s (24 k-points, spin-polarised) on 4 vCPUs (Intel Xeon).", "r²SCAN single point, 8 runs: from 16 s (18 atoms, 96 k-points, spin-polarised, light settings) to 39 s (36 atoms, 48 k-points, spin-polarised, light settings) on 16 vCPUs (Intel Xeon), summing to 3.0 min.", "r²SCAN relaxation, 2 runs (18 atoms): 33 s (240 k-points, 5 steps) and 47 s (96 k-points, 6 steps) on 16 vCPUs (Intel Xeon).", "r²SCAN single point with band energies (18 atoms, 120 k-points, bands at 142 k-points): 49 s on 16 vCPUs (Intel Xeon).", "Together these used 88 vCPU-minutes."]}}